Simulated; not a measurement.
{"title": "B₂H₆(g) → BH₃* + BH₃(g), at the two atoms of one dimer (bare Ge and bare P) on otherwise H-covered Ge(001)-2×1", "sort": "dissociative adsorption", "process": "epitaxy on Ge from the vapour, or its doping, pretreatment or contamination", "equation": "B₂H₆(g) → BH₃* + BH₃(g)", "surface": "H-covered Ge(001)-2×1: rows of dimers, eight to a cell. Each dangling bond bears H, except at the reacting site. The site is the two atoms of one dimer (Ge and P), which are bare. What it costs to uncover a site isn't counted. In the equation, * marks a group on the surface.", "molecules": ["diborane"], "series": [{"series": "dissociative adsorption, as the site's atoms change (reaction: B₂H₆(g) → BH₃* + BH₃(g); crystal: Ge; face: (001)-2×1; cover of the other sites: H; site: the two atoms of one dimer)", "what_changes": "the site's atoms", "here": "at the two atoms of one dimer (bare Ge and bare P)"}, {"series": "dissociative adsorption, as the reaction changes (crystal: Ge; face: (001)-2×1; cover of the other sites: H; at the two atoms of one dimer (bare Ge and bare P))", "what_changes": "the reaction", "here": "B₂H₆(g) → BH₃* + BH₃(g)"}], "method": {"slab": "The slab has 7 atomic layers, and was built at the bulk's r²SCAN+rVV10 lattice constants. Its lowest two layers are held, as is the underside's ending of H. The top's reconstruction and cover were chosen, and weren't tested against others. For this record DFT relaxed all but the 64 held atoms of the slab's 158 (Ge₁₁₁PH₄₆), in a periodic cell of 16.00 by 16.00 Å at 90° (2.56 nm²) that is 27.5 Å high.", "dft": "Plane-wave PAW DFT in our DFT code, with a cutoff of 510 eV (around which the plane waves fade out), the single k-point (0.25, 0.25), Gaussian smearing of 0.02 eV and a dipole correction. Each gas is one molecule in a box, at the same cutoff. Structures were converged on r²SCAN+rVV10's own forces, to 0.03 eV/Å unless a doubt says otherwise, by our optimiser, in which a learned potential only chooses the next point. Each energy is then a single point with a search for lower electronic states, magnetic ones included. The values in HSE06-D3(BJ), rev-vdW-DF2 and RPBE are such single points on r²SCAN+rVV10's structures, and not those methods' own minima or saddles. RPBE has no dispersion term, so can put a state that dispersion binds, as it does a large adsorbed molecule, far too high.", "search": "Paths were searched with the potential PET-MAD (PET-MAD-S 1.6, learned from r²SCAN without spin), with D3(BJ) added. From 2 choices of reacting atoms it relaxed 112 poses with the bonds half made, tried to climb from 16 of them to saddles, and drove the bonds from 10 other starts, and found 9 paths, repeats included. The choices were of these sorts: one BH₃ stays on the Ge atom; one BH₃ stays on the P atom. 3 of the lowest paths were then tried in DFT. The record gives one that runs downhill from the gas if there is one, and otherwise the lowest, preferring those without side reactions. A lower path, or another reaction altogether, may exist. Any barrier between the gas and the path's start wasn't searched for in DFT.", "zero_point_terms": "They are harmonic, from the vibrations of 12 atoms at and around the reacting bonds, with all the others held. Each is for r²SCAN+rVV10's own states, and needn't suit a method whose value is between others.", "warnings": "The optimiser's points go through the program's interface for dynamics, which can warn of a trajectory's energy whenever the search jumps to an unrelated structure. A real change of electronic state at a given structure shows against its single point, and is then listed as a doubt."}, "known_errors": ["This sort of step missed our check against measurements. Against 3 measured activation energies of hydrides' and HCl's sticking on Si(001) and Ge(001), with zero-point terms added and the lowest of our mechanisms for each, r²SCAN+rVV10 was off by 0.33 eV on average (98% of their mean size), and too low in each. On the same structures the error was 0.26 eV (77%) in HSE06-D3(BJ), 0.21 eV (62%) in rev-vdW-DF2, 0.19 eV (57%) in RPBE. An apparent activation energy of sticking is only a rough measure of the saddle's energy from the gas.", "In 94 random steps of this kind, a second search with two to four times the tries found a path more than 0.1 eV lower, or one with no barrier, in 6, where barriers averaged 1.0 eV. Six slower ones hadn't ended, and neither search can find a mechanism that wasn't among its routes.", "On our structures, mostly of non-metals, VASP's single points repeated 133 of r²SCAN+rVV10's barriers to 0.008 eV on average (1% of their mean size), and 159 reaction energies to 0.012 eV (1%). A finer k-mesh moved such values by under 0.01 eV on average (under 1%), and by 0.17 eV at most.", "Energies are electronic ones, extrapolated to no smearing, with no zero-point, thermal or entropy terms and no spin–orbit coupling. They hold for this slab and coverage, and the slab's size wasn't varied for this case."], "doubts": ["Some of these results are doubtful; see the notes after them."], "reacting_bonds": {"site_and_mechanism": "one BH₃ stays on the Ge atom", "bonds_to_form": ["B159–Ge11"], "bonds_to_break": ["B159–B160", "B159–H161", "B160–H162"]}, "outcome": "No saddle was found. The atoms were dragged into the product's bonding, and fell out of it when they were let go. So as far as it was followed, the step needs only the rise to the products apart. The rest of the way to the gas wasn't calculated.", "values": [{"quantity": "rise with no saddle", "definition": "The energy of the products apart less that of the adsorbed complex. r²SCAN+rVV10 found no saddle on the way. The other methods didn't test for one.", "eV": null, "withheld_because": ["This path's BH₃ lies well above the lowest product, so a route to that would probably rise much less."]}, {"quantity": "largest rise", "definition": "Each method's own largest rise from one state to a later one, between the reactants and the products, among the states that it calculated. In r²SCAN+rVV10 it's from the adsorbed complex to the products apart.", "eV": null, "withheld_because": ["This path's BH₃ lies well above the lowest product, so a route to that would probably rise much less."]}, {"quantity": "adsorption energy", "definition": "The energy of the adsorbed complex less that of the reactants apart. It's negative where the gas binds, before it reacts. Only places near the reacting sites were searched.", "eV": {"r²SCAN+rVV10": -0.24, "HSE06-D3(BJ)": -0.32, "rev-vdW-DF2": -0.23, "RPBE": 0.18}, "agreement": "The slab's 3 methods with dispersion agree on the sign, and span 0.09 eV, or 38% of r²SCAN+rVV10's value. RPBE, without dispersion, has the opposite sign to r²SCAN+rVV10.", "zero_point_term_to_add_eV": {"r²SCAN+rVV10": 0.03}}, {"quantity": "reaction energy", "definition": "The energy of the products apart less that of the reactants apart. It's negative where the step releases energy. The surface after was relaxed from this path's end, and may not be in its lowest form.", "eV": {"r²SCAN+rVV10": 1.28, "HSE06-D3(BJ)": 1.34, "rev-vdW-DF2": 1.21, "RPBE": 1.38}, "agreement": "The slab's 3 methods with dispersion agree on the sign, and span 0.13 eV, or 10% of r²SCAN+rVV10's value. RPBE, without dispersion, has the same sign as r²SCAN+rVV10.", "zero_point_term_to_add_eV": {"r²SCAN+rVV10": -0.24}}, {"quantity": "reaction energy to the lowest product found", "definition": "The same equation's energy, to the lowest product of a separate search over sites and conformers, which a learned potential proposed and DFT relaxed. No path to that product was calculated. This case's series take this value. Its route or site, before it relaxed: one BH₃ stays on the P atom. In it P12 is bonded to B159, Ge28, Ge24 and Ge11; B159 is bonded to H162, H163, H164 and P12; H162 is bonded to B159.", "eV": {"r²SCAN+rVV10": 0.74, "HSE06-D3(BJ)": 0.68, "rev-vdW-DF2": 0.72, "RPBE": 0.92}, "agreement": "The slab's 3 methods with dispersion agree on the sign, and span 0.06 eV, or 8% of r²SCAN+rVV10's value. RPBE, without dispersion, has the same sign as r²SCAN+rVV10."}], "states": {"about": "All of these are r²SCAN+rVV10's, unless a key names another method. An atom's number is its place in the cell, and a bonded neighbour is any atom within about 1.3 times the sum of the covalent radii, which at a saddle can be a mere contact. Energies count from the surface before the step, with any arriving gas far away. Stiff vibrations are the harmonic ones above 1300 cm⁻¹, of the atoms around the reacting bonds alone. Bader's charges are left out where their basins were doubtful, and on a slab with covalent bonds between like atoms, where their signs can mislead. Löwdin's are on another scale, and are too positive by the electrons that their orbitals miss, as their mean shows. Atoms' moments are Hirshfeld's. A slab's gap and edges are those of the whole thin slab at its k-points, surface states and underside included, so they aren't the material's own. Those points omit Γ, so they can overstate even the slab's gap, and serve only to compare states. Where a molecule has no bound empty level, its LUMO is a state of its box. The dipole is the whole cell's, and is positive where its positive end is on top.", "in_order": [{"state": "the surface before the step", "is": "a minimum", "bonded_neighbours_Å": {"Ge11": "P12 2.42, Ge23 2.48, Ge27 2.48"}, "loewdin_charges_e": {"Ge11": 0.08, "mean of all atoms": 0.03}, "moments_muB": {"cell": 1.0, "Ge11": 0.52}, "gap_eV": {"r²SCAN+rVV10": 0.9, "HSE06-D3(BJ)": 1.23}, "band_edges_from_the_vacuum_eV": {"r²SCAN+rVV10": {"highest_filled": -4.96, "lowest_empty": -4.05}, "HSE06-D3(BJ)": {"highest_filled": -5.1, "lowest_empty": -3.88}}, "dipole_e_Å": 0.09}, {"state": "the arriving gas", "is": "a molecule of B₂H₆", "lengths_Å": {"B159–B160": 1.75, "B159–H161": 1.31, "B160–H162": 1.31}, "stiff_vibrations_per_cm": [1711, 1884, 2027, 2189, 2600, 2614, 2691, 2706], "bonded_neighbours_Å": {"B159": "H163 1.19, H164 1.19, H162 1.31, H161 1.31, B160 1.75", "B160": "H166 1.19, H165 1.19, H161 1.31, H162 1.31, B159 1.75", "H161": "B160 1.31, B159 1.31", "H162": "B159 1.31, B160 1.31"}, "loewdin_charges_e": {"B159": -0.15, "B160": -0.15, "H161": 0.21, "H162": 0.21, "mean of all atoms": 0.05}, "homo_lumo_gap_eV": {"r²SCAN+rVV10": 6.54, "HSE06-D3(BJ)": 7.48}}, {"state": "the adsorbed complex", "is": "a minimum off the path, the lowest that was found with the gas whole, which may lie at another site", "energy_eV": -0.24, "lengths_Å": {"B159–B160": 1.75, "B159–H161": 1.32, "B160–H162": 1.32, "B159–Ge11": 3.55, "H164–Ge27": 3.11}, "stiff_vibrations_per_cm": [1704, 1862, 2020, 2171, 2585, 2607, 2672, 2698], "bonded_neighbours_Å": {"Ge11": "P12 2.42, Ge27 2.48, Ge23 2.48", "Ge27": "Ge43 2.44, Ge15 2.44, Ge11 2.48, Ge42 2.49", "B159": "H163 1.19, H164 1.19, H162 1.32, H161 1.32, B160 1.75", "B160": "H165 1.19, H166 1.19, H161 1.31, H162 1.32, B159 1.75", "H161": "B160 1.31, B159 1.32", "H162": "B160 1.32, B159 1.32", "H164": "B159 1.19"}, "loewdin_charges_e": {"Ge11": 0.09, "Ge27": 0.01, "B159": -0.19, "B160": -0.16, "H161": 0.22, "H162": 0.21, "H164": 0.04, "mean of all atoms": 0.03}, "moments_muB": {"cell": 1.0, "Ge11": 0.49}, "gap_eV": {"r²SCAN+rVV10": 0.88, "HSE06-D3(BJ)": 1.2}, "dipole_e_Å": 0.08}, {"state": "the path's start", "is": "a minimum", "energy_eV": -0.19, "lengths_Å": {"B159–Ge11": 3.36, "B159–B160": 1.76, "B159–H161": 1.32, "B160–H162": 1.31}}, {"state": "the path's end", "is": "no minimum, but the point to which the atoms were dragged", "energy_eV": 1.17, "lengths_Å": {"B159–Ge11": 2.22, "B159–B160": 3.45, "B159–H161": 3.66, "B160–H162": 3.19}}, {"state": "the surface after the step", "is": "a minimum", "lengths_Å": {"B159–Ge11": 2.21}, "stiff_vibrations_per_cm": [2436, 2534, 2576], "bonded_neighbours_Å": {"Ge11": "B159 2.21, P12 2.41, Ge23 2.46, Ge27 2.48", "B159": "H163 1.20, H162 1.20, H164 1.21, Ge11 2.21", "H162": "B159 1.20"}, "loewdin_charges_e": {"Ge11": 0.33, "B159": -0.44, "H162": 0.04, "mean of all atoms": 0.03}, "moments_muB": {"cell": 1.0, "Ge11": 0.26, "B159": 0.24}, "gap_eV": {"r²SCAN+rVV10": 0.51, "HSE06-D3(BJ)": 0.81}, "band_edges_from_the_vacuum_eV": {"r²SCAN+rVV10": {"highest_filled": -5.35, "lowest_empty": -4.84}, "HSE06-D3(BJ)": {"highest_filled": -5.53, "lowest_empty": -4.72}}, "dipole_e_Å": -0.2}, {"state": "the leaving gas", "is": "a molecule of BH₃", "stiff_vibrations_per_cm": [2564, 2691, 2692], "bonded_neighbours_Å": {"B160": "H161 1.19, H166 1.19, H165 1.19", "H161": "B160 1.19"}, "loewdin_charges_e": {"B160": 0.02, "H161": 0.06, "mean of all atoms": 0.05}, "homo_lumo_gap_eV": {"r²SCAN+rVV10": 6.27, "HSE06-D3(BJ)": 7.17}}]}, "structures": {"about": "Positions in Å of the reacting groups and the atoms that hold them, with the vacuum along +z. The slab is periodic in its plane, so two bonded atoms may be printed a cell apart. The minima and saddles are r²SCAN+rVV10's.", "the path's start": "Ge11 8.93 7.99 15.27; P12 11.34 8.00 15.41; Ge23 8.13 5.99 14.06; Ge27 8.13 10.00 14.08; B159 7.93 9.07 18.29; B160 6.27 9.66 18.24; H161 7.22 9.81 19.13; H162 6.97 8.93 17.40; H163 8.79 9.76 17.85; H164 8.16 8.03 18.80; H165 6.04 10.71 17.73; H166 5.41 8.99 18.71", "the surface after the step": "Ge11 8.93 8.01 15.25; P12 11.34 7.99 15.40; Ge23 8.14 6.00 14.06; Ge27 8.13 10.03 14.05; B159 8.04 8.20 17.26; H162 6.87 8.19 17.02; H163 8.55 9.22 17.62; H164 8.56 7.15 17.58"}, "notes_on_the_results": {"doubts": ["Another proposed path, which might be lower, came to nothing in DFT. What was to leave only moved into another bond."]}, "run_times": ["relaxations with the learned potential PET-MAD and D3(BJ) (158 atoms): 52 s on 8 vCPUs (AMD EPYC).", "search for the step's paths with the learned potential PET-MAD and D3(BJ) (166 atoms): 3,579 s on 16 vCPUs (Intel Xeon).", "r²SCAN+rVV10 relaxation in our DFT code, with the learned potential PET-MAD choosing the steps, 11 runs (158 to 166 atoms): 553 to 1,981 s each on 16 vCPUs (AMD EPYC, Intel Xeon).", "r²SCAN+rVV10 single point in our DFT code, with a search for lower electronic states, 13 runs (158 to 166 atoms): 451 to 1,673 s each on 16 vCPUs (AMD EPYC 9755, Intel Xeon, Intel Xeon 6975P-C, Intel Xeon Platinum 8259CL).", "r²SCAN+rVV10 relaxation of a molecule in our DFT code, with the learned potential PET-MAD choosing the steps, 2 runs (4 to 8 atoms): 18 to 22 s each on 8 vCPUs (AMD EPYC).", "r²SCAN+rVV10 single point of a molecule in our DFT code, with a search for lower electronic states, 2 runs (4 to 8 atoms): 19 to 26 s each on 8 vCPUs (AMD EPYC, Intel Xeon).", "a run of our DFT code that needed more memory (166 atoms): 13,190 s on 16 vCPUs (AMD EPYC).", "r²SCAN+rVV10 search for saddles and their ends in our DFT code, with the learned potential PET-MAD choosing the steps (166 atoms): 35,746 s on 32 vCPUs (Intel Xeon).", "search for the lowest product with the learned potential PET-MAD and D3(BJ) (166 atoms): 294 s on 16 vCPUs (AMD EPYC).", "rev-vdW-DF2 single point in our DFT code, with a search for lower electronic states, 2 runs (158 to 162 atoms): 250 to 597 s each on 16 vCPUs (AMD EPYC, Intel Xeon).", "RPBE single point in our DFT code, with a search for lower electronic states, 2 runs (158 to 162 atoms): 485 to 684 s each on 16 vCPUs (Intel Xeon).", "HSE06-D3(BJ) single point in our DFT code, with a search for lower electronic states, 2 runs (158 to 162 atoms): 42 to 43 s each on one H100.", "rev-vdW-DF2 single point of a molecule in our DFT code, with a search for lower electronic states, 2 runs (4 to 8 atoms): 9 to 32 s each on 8 vCPUs (AMD EPYC, Intel Xeon).", "RPBE single point of a molecule in our DFT code, with a search for lower electronic states, 2 runs (4 to 8 atoms): 6 to 20 s each on 8 vCPUs (AMD EPYC, Intel Xeon).", "HSE06-D3(BJ) single point of a molecule in our DFT code, with a search for lower electronic states, 2 runs (4 to 8 atoms): 13 to 30 s each on 8 vCPUs (AMD EPYC, Intel Xeon).", "rev-vdW-DF2 single points on 2 structures in our DFT code, with a search for lower electronic states (166 atoms): 2,229 s on 16 vCPUs (Intel Xeon Platinum 8259CL).", "RPBE single points on 2 structures in our DFT code, with a search for lower electronic states (166 atoms): 1,128 s on 16 vCPUs (Intel Xeon).", "HSE06-D3(BJ) single points on 2 structures in our DFT code, with a search for lower electronic states (166 atoms): 88 s on one H100.", "r²SCAN+rVV10 force constants by finite differences in our DFT code, 3 runs (158 to 166 atoms): 2,451 to 4,571 s each on 16 vCPUs (AMD EPYC, Intel Xeon).", "r²SCAN+rVV10 force constants by finite differences in our DFT code, 2 runs (4 to 8 atoms): 83 to 100 s each on 8 vCPUs (AMD EPYC, Intel Xeon)."]}